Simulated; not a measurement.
{"formula": "ScHfRu2", "space_group": "P4/mmm", "property": "relaxed structure and formation energy", "method": {"name": "r²SCAN", "program": "dft", "known_error": "On alloys and other crystals with few anions or none in our tests, it missed measured formation enthalpies by 0.05 eV per atom and volumes by 1.5% on average. Its competing phases and elements may have used any of our builds. Put on one zero, their energies agreed within 0.13 meV per atom in nine of ten, but about one magnetic run in fifty ended in another state."}, "notes": ["A learned potential took the relaxation's first steps, and DFT finished it. No distortion of lower symmetry was looked for, except any that an order of spins or orbitals brings, so the crystal may be unstable against one.", "The values with spin–orbit coupling rest on a further run, with no atom moved. All the others leave it out.", "The hull is built from a list of measured and predicted phases of these elements, in the same method. Most of those were relaxed by a learned potential and then loosely by DFT, which in a few left the potential's cell as it was.", "In our tests the cohesive energies of 22 transition metals missed by 0.4 eV per atom on average, and a compound carries its elements' errors in proportion.", "The states at the Fermi level are averaged over about 0.1 eV.", "The formation energy is relative to hcp Sc (ferromagnetic in r²SCAN, unlike the real metal; the moments lower that metal by about 40 meV per Sc atom), hcp Hf and hcp Ru."], "caution": "Some of these results are doubtful; see the notes after them.", "values": {"formation_energy_eV_per_atom": -0.76, "energy_above_hull_meV_per_atom": 0, "cohesive_energy_eV_per_atom": 6.51, "band_gap_eV": 0.0, "states_at_fermi_level_per_eV_per_atom": 0.4, "unenhanced_sommerfeld_coefficient_mJ_per_K2_per_mol_of_atoms": 0.94, "density_g_per_cm3": 10.7, "volume_Å3_per_atom": 16.51, "magnetic_order": "none", "formation_energy_with_spin_orbit_eV_per_atom": -0.763, "band_gap_with_spin_orbit_eV": 0.0, "states_at_fermi_level_with_spin_orbit_per_eV_per_atom": 0.41, "dimensions_of_bonding": 3, "is_polar": false, "nearest_neighbours_Å": {"Hf–Ru": 2.78, "Sc–Ru": 2.78}, "neighbours": {"Sc": "8 Ru at 2.78 Å, 2 Sc at 3.21 Å and 4 Hf at 3.21 Å", "Hf": "8 Ru at 2.78 Å, 2 Hf at 3.21 Å and 4 Sc at 3.21 Å", "Ru": "4 Sc at 2.78 Å, 4 Hf at 2.78 Å and 6 Ru at 3.21 Å"}, "lowest_mixture_of_other_formulas": [{"formula": "Sc2HfRu3", "space_group": "P-3m1", "share_of_atoms": 0.5, "formation_energy_eV_per_atom": -0.697, "structure_is_from": "Alexandria"}, {"formula": "ScHf2Ru3", "space_group": "P-3m1", "share_of_atoms": 0.5, "formation_energy_eV_per_atom": -0.817, "structure_is_by_analogy": true}], "energy_above_that_mixture_meV_per_atom": -3}, "structure": {"cell": {"a": 4.538, "c": 3.207}, "sites": [["Sc", "1a", 0, 0, 0], ["Hf", "1c", 0.5, 0.5, 0], ["Ru", "2e", 0, 0.5, 0.5]], "relaxed_in": "r²SCAN", "before_relaxation": {"source": "a calculated one from the Open Quantum Materials Database", "space_group": "P4/mmm", "cell": {"a": 4.548, "c": 3.217}, "sites": [["Sc", "1a", 0, 0, 0], ["Hf", "1c", 0.5, 0.5, 0], ["Ru", "2e", 0, 0.5, 0.5]]}}, "notes_on_the_results": {"notes": ["Another structure of this formula, one from the Materials Project in space group Fm-3m, lies 4 meV per atom below the crystal, which counts as a tie, and has nearly the same volume.", "No lower state came from starting with parallel spins."]}, "run_times": {"relaxation_and_ground_state": ["The learned potential PET-MAD, first guess at the structure, which DFT may not use (4 atoms): 13 s on 4 vCPUs (AMD EPYC).", "r²SCAN single point, 4 runs (4 atoms): from 7 s (448 k-points, light settings) to 13 s (448 k-points, spin-polarised, light settings) on 4 vCPUs (Intel Xeon), summing to 42 s.", "r²SCAN relaxation (4 atoms, 512 k-points, 6 steps): 17 s on 4 vCPUs (Intel Xeon).", "r²SCAN relaxation (4 atoms, 3,146 k-points, 5 steps): 21 s on 16 vCPUs (Intel Xeon).", "r²SCAN single point with band energies (4 atoms, 648 k-points, bands at 301 k-points): 11 s on 4 vCPUs (Intel Xeon).", "r²SCAN single point with density of states (4 atoms, 2,662 k-points): 20 s on 4 vCPUs (Intel Xeon).", "r²SCAN+SOC single point with density of states (4 atoms, 2,662 k-points): 21 s on 16 vCPUs (AMD EPYC).", "Together these used 18 vCPU-minutes."]}}